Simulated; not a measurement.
{"formula": "Li2NpSnBr8", "space_group": "P-1", "property": "Bader charges", "method": {"name": "r²SCAN+U (U = 1 eV on Np), with Bader's analysis of the density", "program": "our DFT code", "known_error": "In our tests on over 100 crystals, our DFT code's and VASP's mean charges of an element differed by 0.01 e in the median, and by about 0.3 e at most, in perchlorates, where our DFT code's match a calculation with all the electrons."}, "notes": ["Sites are numbered by element in the order of the structure's list, and are given only where an element's atoms differ by 0.05 e or more.", "A Bader charge is not an oxidation state: in a salt it's usually smaller, and in an alloy it also counts how the atoms share the space.", "Our own script averages the atoms' charges, and gives any maximum of the density on a bond between two like atoms of a non-metal or metalloid to those atoms.", "The values leave out spin–orbit coupling.", "The remaining notes are on the crystal's structure and ground state.", "The ground state's moments on neptunium are the spins alone, without the orbital moments that spin–orbit coupling brings. The real moments on neptunium, and their order, may be quite different, or they may vanish.", "r²SCAN+U can choose the wrong magnetic order, or give one to a crystal that really has none."], "caution": "The crystal's structure or ground state is in some doubt; see the notes after the results.", "structure": {"cell": {"a": 6.894, "b": 7.022, "c": 8.729, "alpha": 72.54, "beta": 89.72, "gamma": 78.07}, "sites": [["Li", "2i", 0.4582, 0.3528, 0.6752], ["Np", "1a", 0, 0, 0], ["Sn", "1b", 0, 0, 0.5], ["Br", "2i", 0.105, 0.2512, 0.7053], ["Br", "2i", 0.119, 0.2273, 0.1778], ["Br", "2i", 0.3724, 0.7529, 0.0456], ["Br", "2i", 0.3987, 0.7365, 0.5639]], "relaxed_in": "r²SCAN+U (U = 1 eV on Np)", "starting_structure": "a calculated one from the Alexandria database"}, "values": {"mean_charges_e": {"Li": 0.9, "Np": 2.17, "Sn": 1.23, "Br": -0.65}, "charges_of_unlike_sites_e": {"Br1": -0.64, "Br2": -0.56, "Br3": -0.63, "Br4": -0.77}, "mean_basin_volumes_Å3": {"Li": 4.0, "Np": 19.7, "Sn": 24.1, "Br": 42.0}}, "ground_state": {"method": "r²SCAN+U", "program": "our DFT code", "energy_above_hull_meV_per_atom": 66, "magnetic_order": "ferromagnetic", "kind_of_order_is_decided_in_this_method": false}, "notes_on_the_results": {"notes": ["The remaining notes are on the crystal's structure and ground state.", "The magnetic order is undecided, since the lowest states are too close to rank with confidence.", "The gap depends on the order: in r²SCAN+U and on the same k-points, another state, with opposed spins and no net moment, has a gap that is 0.06 eV wider."]}, "run_times": {"this_property": ["Our DFT code, r²SCAN+U single point with Bader charges (12 atoms, 120 k-points, spin-polarised): 85 s on 16 vCPUs (Intel Xeon)."]}}